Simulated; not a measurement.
{"formula": "Ni2PdAl2", "space_group": "P4/mbm", "property": "relaxed structure and formation energy", "method": {"name": "r²SCAN", "program": "dft", "known_error": "On alloys and other crystals with few anions or none in our tests, it missed measured formation enthalpies by 0.05 eV per atom and volumes by 1.5% on average. Its competing phases and elements may have used any of our builds. Put on one zero, their energies agreed within 0.13 meV per atom in nine of ten, but about one magnetic run in fifty ended in another state."}, "notes": ["A learned potential took the relaxation's first steps, and DFT finished it. No distortion of lower symmetry was looked for, except any that an order of spins or orbitals brings, so the crystal may be unstable against one.", "The hull is built from a list of measured and predicted phases of these elements, in the same method. Most of those were relaxed by a learned potential and then loosely by DFT, which in a few left the potential's cell as it was.", "In our tests the cohesive energies of 22 transition metals missed by 0.4 eV per atom on average, and a compound carries its elements' errors in proportion.", "The states at the Fermi level are averaged over about 0.1 eV.", "The formation energy is relative to ferromagnetic fcc Ni, fcc Pd (ferromagnetic in r²SCAN, unlike the real metal; the moments lower that metal by about 10 meV per Pd atom) and fcc Al.", "Our list of phases has no other structure of this formula, so none was compared."], "structure": {"cell": {"a": 6.858, "c": 2.679}, "sites": [["Ni", "4g", 0.126, 0.626, 0], ["Pd", "2a", 0, 0, 0], ["Al", "4h", 0.329, 0.829, 0.5]], "relaxed_in": "r²SCAN", "before_relaxation": {"source": "a calculated one from the Alexandria database", "space_group": "P4/mbm", "cell": {"a": 6.913, "c": 2.72}, "sites": [["Ni", "4g", 0.1264, 0.6264, 0], ["Pd", "2a", 0, 0, 0], ["Al", "4h", 0.3292, 0.8292, 0.5]]}}, "values": {"formation_energy_eV_per_atom": -0.577, "energy_above_hull_meV_per_atom": 102, "cohesive_energy_eV_per_atom": 4.7, "band_gap_eV": 0.0, "states_at_fermi_level_per_eV_per_atom": 0.39, "unenhanced_sommerfeld_coefficient_mJ_per_K2_per_mol_of_atoms": 0.91, "density_g_per_cm3": 7.32, "volume_Å3_per_atom": 12.6, "magnetic_order": "none", "dimensions_of_bonding": 3, "is_polar": false, "nearest_neighbours_Å": {"Ni–Al": 2.38, "Pd–Pd": 2.68}, "neighbours": {"Ni": "6 Al (2 at 2.38 and 4 at 2.46 Å), 3 Ni (1 at 2.44 and 2 at 2.68 Å) and 2 Pd at 2.71 Å", "Pd": "2 Pd at 2.68 Å, 4 Ni at 2.71 Å and 8 Al at 2.87 Å", "Al": "6 Ni (2 at 2.38 and 4 at 2.46 Å), 2 Al at 2.68 Å and 4 Pd at 2.87 Å"}, "lowest_mixture_of_other_formulas": [{"formula": "Ni5Al3", "space_group": "Cmmm", "share_of_atoms": 0.64, "formation_energy_eV_per_atom": -0.559, "structure_is_from": "the Materials Project"}, {"formula": "PdAl", "space_group": "P2_13", "share_of_atoms": 0.2, "formation_energy_eV_per_atom": -0.926, "structure_is_from": "the Materials Project"}, {"formula": "Pd5Al3", "space_group": "Pbam", "share_of_atoms": 0.16, "formation_energy_eV_per_atom": -0.853, "structure_is_from": "the Materials Project"}], "energy_above_that_mixture_meV_per_atom": 102}, "notes_on_the_results": {"notes": ["No lower state came from starting with parallel spins."]}, "run_times": {"relaxation_and_ground_state": ["The learned potential PET-OMat, first guess at the structure, which DFT may not use (10 atoms): 8 s on 4 vCPUs (AMD EPYC).", "r²SCAN single point, 5 runs (10 atoms): from 7 s (252 k-points, light settings) to 27 s (650 k-points) on 4 vCPUs (Intel Xeon), summing to 99 s.", "r²SCAN relaxation (10 atoms, 288 k-points, 5 steps): 25 s on 4 vCPUs (Intel Xeon).", "r²SCAN single point with band energies (10 atoms, 320 k-points, bands at 188 k-points): 14 s on 16 vCPUs (Intel Xeon).", "Together these used 13 vCPU-minutes."]}}